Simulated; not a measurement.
{"formula": "PbVBr4", "space_group": "C2/m", "property": "magnetic ground state among collinear orders", "method": {"name": "r²SCAN+U+rVV10 (U = 1 eV on V)", "program": "dft", "known_error": "On oxides and halides with a U in our tests, it told rightly whether a magnet has a net moment or is an antiferromagnet in 158 of 184, missed measured ordered moments by 0.3 μB on average, and gave an order to 10 of 11 that really have none. Its competing phases and elements may have used any of our builds. Put on one zero, their energies agreed within 0.13 meV per atom in nine of ten, but about one magnetic run in fifty ended in another state."}, "notes": ["The moments are spins alone, and a site's is that within a sphere whose radius is about 0.4 of its atom's shortest bond.", "The values with spin–orbit coupling rest on a further run, with no atom moved and the spins started along c. All the others leave it out.", "In our tests on five chlorides and bromides, the gap in r²SCAN with a U was up to 1.5 eV too narrow.", "With spin–orbit coupling a gap in r²SCAN+U+rVV10 is usually too narrow, so it needn't be nearer the real one than the gap without."], "caution": "Some of these results are doubtful; see the notes after them.", "structure": {"cell": {"a": 12.559, "b": 4.016, "c": 7.323, "beta": 102.27}, "sites": [["Pb", "2a", 0, 0, 0], ["V", "2d", 0, 0.5, 0.5], ["Br", "4i", 0.12, 0, 0.4039], ["Br", "4i", 0.367, 0, 0.1625]], "relaxed_in": "r²SCAN+U+rVV10 (U = 1 eV on V)", "starting_structure": "a calculated one from the Alexandria database"}, "values": {"magnetic_order": "ferromagnetic", "kind_of_order_is_decided_in_this_method": false, "net_moment_μB_per_formula_unit": 3.0, "magnetisation_T": 0.19, "site_moments_μB": {"V": 2.61}, "with_spin_orbit": {"sizes_of_spin_moments_μB": {"V": 2.61}, "net_spin_moment_μB_per_formula_unit": 3.0}, "without_it_on_the_same_k_points": {"sizes_of_spin_moments_μB": {"V": 2.61}, "net_spin_moment_μB_per_formula_unit": 3.0}, "list_of_orders": [{"order": "parallel spins", "energy_meV_per_magnetic_atom": 0}, {"order": "spins opposed in none of the V–V pairs at 4.02 Å, none at 6.59 Å and all at 7.32 Å", "energy_meV_per_magnetic_atom": 0.0}, {"order": "spins opposed in none of the V–V pairs at 4.02 Å, all at 6.59 Å and all at 7.32 Å", "energy_meV_per_magnetic_atom": 0.2}, {"order": "spins opposed in none of the V–V pairs at 4.02 Å, all at 6.59 Å and none at 7.32 Å", "energy_meV_per_magnetic_atom": 0.4}, {"order": "spins opposed in all of the V–V pairs at 4.02 Å, half at 6.59 Å and all at 7.32 Å", "energy_meV_per_magnetic_atom": 6.2}]}, "ground_state": {"method": "r²SCAN+U+rVV10", "program": "dft", "energy_above_hull_meV_per_atom": 52}, "notes_on_the_results": {"notes": ["By their coarse meshes of k-points, the list's energies can be several meV off.", "The magnetic order is undecided, since the lowest states are too close to rank with confidence. One of them has opposed spins and no net moment, and the values are for another.", "This is the lowest state found from 12 collinear starts. The list's distances and energies, per V, are from rougher runs with fewer k-points, on the structure relaxed from parallel spins. With the full k-points, and relaxed only where that promised a gain, the best other state lies within 0.1 meV per V of it. The gap depends on the order: in r²SCAN+U+rVV10 and on the same k-points, another state, with opposed spins and no net moment, has a gap that is 0.13 eV wider. The list leaves out further states, from +2.9 up."]}}